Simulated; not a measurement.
{"formula": "MnCrAsO6", "space_group": "P4_2nm", "property": "orbital make-up of the electronic states", "method": {"name": "r²SCAN+U (U = 1.7 eV on Mn and 1 eV on Cr), with Löwdin's projections of the states", "program": "our DFT code", "known_error": "In our tests on eleven compounds of Cr to Ni, VASP's U, which acts on other orbitals than our DFT code's, gave the d states 1 to 9 points more of the valence edge, in one made the lowest empty state another band's, and moved the d states' centre up by up to 0.4 eV and the anion's p down by up to 0.6 in the five where those were compared, while another choice of orbitals often changes a share by 10 to 60% of itself."}, "notes": ["Our DFT code projects the states on free atoms' orbitals, made orthogonal by Löwdin's method, and our own script averages over energy, so counts and shares are approximate.", "A shell's centre is the mean energy of the middle 80% of its filled states, over all its element's atoms, and its marks are the means around their 10% and 90% points. Its count includes its share of the bonds, so a formally empty shell has one too.", "What a shell has below the lowest energy that is counted, as in the 2s bands of N, O and F, is left out, so its count can be short.", "Energies are from the valence-band top, and states are counted down to −12 eV, or −17 for As 4s. A shell may have gaps between its marks, so its centre is a mean and needn't be a level. Weight in a distant band can pull a mark far out, and the centre too.", "The U lowers the filled states of the shell that it acts on and raises the empty ones, so these figures depend on its size.", "The shares of the highest filled and the lowest empty state are means over any states that are degenerate with them. Those within 0.3 eV can differ, since a flatter band nearby can outweigh that state.", "The rest of the states lies in shells that aren't named, such as most elements' outer s, or in no orbital, as between the atoms. Most metals' empty p shells aren't projected on, so their neighbours' counts and shares take in part of that weight.", "The remaining notes are on the crystal's structure and ground state.", "In our tests on oxides, the gap in r²SCAN with a U missed measured ones by 0.5 eV on average, and was about as often too wide as too narrow.", "r²SCAN+U can choose the wrong magnetic order, or give one to a crystal that really has none."], "structure": {"cell": {"a": 4.422, "c": 8.652}, "sites": [["Mn", "2a", 0, 0, 0], ["Cr", "2a", 0, 0, 0.3294], ["As", "2a", 0, 0, 0.6639], ["O", "4c", 0.1861, 0.1861, 0.8267], ["O", "4c", 0.1942, 0.1942, 0.5061], ["O", "4c", 0.2041, 0.2041, 0.1601]], "relaxed_in": "r²SCAN+U (U = 1.7 eV on Mn and 1 eV on Cr)", "starting_structure": "a calculated one from the Alexandria database"}, "values": {"filled_shells": {"Mn 3d": {"electrons_per_atom": 4.8, "centre_eV": -4.92, "lower_mark_eV": -7.1, "upper_mark_eV": -2.2}, "Cr 3d": {"electrons_per_atom": 4.0, "centre_eV": -2.46, "lower_mark_eV": -6.0, "upper_mark_eV": -0.3}, "As 4s": {"electrons_per_atom": 0.6, "centre_eV": -10.69, "lower_mark_eV": -11.0, "upper_mark_eV": -7.3}, "As 4p": {"electrons_per_atom": 1.1, "centre_eV": -6.86, "lower_mark_eV": -7.9, "upper_mark_eV": -4.1}, "O 2p": {"electrons_per_atom": 5.0, "centre_eV": -3.99, "lower_mark_eV": -7.4, "upper_mark_eV": -1.5}}, "shares_within_0.3_eV_of_the_valence_band_top_percent": {"Cr 3d": 50, "O 2p": 45, "Mn 3d": 3, "the rest": 2}, "shares_within_0.3_eV_of_the_conduction_band_bottom_percent": {"Mn 3d": 55, "O 2p": 26, "Cr 3d": 5, "As 4s": 3, "As 4p": 1, "the rest": 11}, "shares_of_the_highest_filled_state_percent": {"O 2p": 49, "Cr 3d": 47, "Mn 3d": 3, "the rest": 1}, "shares_of_the_lowest_empty_state_percent": {"Mn 3d": 53, "O 2p": 26, "As 4s": 5, "Cr 3d": 3, "As 4p": 1, "the rest": 11}}, "ground_state": {"method": "r²SCAN+U", "program": "our DFT code", "energy_above_hull_meV_per_atom": 1, "magnetic_order": "ferrimagnetic"}, "run_times": {"this_property": ["Our DFT code, r²SCAN+U single point with density of states (18 atoms, 196 k-points, 1,183-point k-mesh for the density of states, spin-polarised): 62 s on 16 vCPUs (AMD EPYC)."]}}